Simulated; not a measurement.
{"formula": "C", "space_group": "Fd-3m", "property": "point defect", "of": {"defect": "B on C's site"}, "method": {"name": "r²SCAN supercell at one k-point, searched from several starting structures in PBEsol, corrected for its size, and set against HSE06's band edges, with the energies of the states that are stable or nearly so from a larger supercell of 280 atoms", "program": "VASP 6.6.1, with our DFT code for the band edges and the permittivity, and pydefect 0.10.1 for the correction", "known_error": "Twenty-four acceptors' levels were 0.26 eV from measured ones on average, and mostly too deep; formation energies were 0.5 eV off for Schottky and Frenkel pairs, nearly all in halides, and a like calculation of neutral oxygen vacancies was 0.8 eV off; those tests had no larger supercell, with which 21 acceptors' error fell from 0.22 to 0.16 eV."}, "notes": ["Charges from +1 to −1 were calculated, in a supercell of 128 atoms whose images lie 10.1 Å apart. There, at one mean-value k-point, away from Γ, VASP relaxed six defect structures with PBEsol, and then, with r²SCAN, the best at each charge that the defect held. A relaxation stops, often at its first step in the second functional, once it is predicted to gain under 4 meV more in the first or 8 meV in the second, and that gain is counted. One that runs out of steps may have up to 50 meV left. The size correction (after Kumagai and Oba) uses a static permittivity of 5.8.", "The remaining notes are on the crystal's structure and ground state.", "A real form can lie above another if it is made at high pressure or temperature. DFT can also misrank two forms, as r²SCAN puts rutile above anatase, and hcp Co above bcc.", "The gap in r²SCAN is typically 20 to 30% too narrow, by our tests."], "caution": "Some of these results are doubtful; see the notes after them.", "structure": {"origin_choice": 2, "cell": {"a": 3.56}, "sites": [["C", "8a", 0.125, 0.125, 0.125]], "relaxed_in": "r²SCAN", "starting_structure": "a measured one from the Crystallography Open Database"}, "values": {"host_band_gap_eV": 5.3, "stable_charges": [0, -1], "transition_levels": [{"charges": "0/-1", "above_valence_band_eV": 0.28, "below_conduction_band_eV": 5.03, "kind": "probably a shallow acceptor"}], "formation_energy_with_fermi_level_at_valence_band_top_eV": {"0": 2.01, "-1": 2.29}, "formation_energy_with_fermi_level_in_mid_gap_eV": -0.37, "growth_for_these_energies": {"favours_the_defect": "most", "chemical_potentials_from_elements_at_0_K_eV": {"B": -0.19, "C": 0.11}, "in_equilibrium_with": ["solid B₄C from the Materials Project"]}, "unpaired_electrons": {"0": 1, "-1": 0}}, "measured": ["Measured on C (diamond, Fd-3m): defect level above the valence band 368 meV (for B, acceptor).", "Measured on C (diamond, Fd-3m): defect level above the valence band 0.35 eV (for B, acceptor, approximate).", "Measured on C (diamond, Fd-3m): defect level above the valence band 370 meV (for B, acceptor).", "Measured on C (diamond, Fd-3m): defect level above the valence band 0.368 eV (for B, acceptor, effective-mass-like)."], "ground_state": {"method": "r²SCAN", "program": "our DFT code", "energy_above_hull_meV_per_atom": 113, "magnetic_order": "none"}, "notes_on_the_results": {"notes": ["Aligned by the mean electrostatic potential, HSE06's valence-band top lies 0.60 eV below r²SCAN's, and its conduction-band bottom 0.38 eV above r²SCAN's, whose gap is 4.32 eV with the supercell's settings. Unless it is said below, a deep level stays put while those edges move, so its depth changes by that edge's shift.", "With r²SCAN, VASP also relaxed the states that are stable or nearly so in a larger supercell, of 280 atoms whose images lie 12.8 Å apart, and corrected them likewise. That changed their energies by +0.05 eV at +1, +0.06 eV at 0 and −0.03 eV at −1. The results include those changes, while the structures, the relaxation that follows a capture and any other state's energy are the first cell's. Counting from the valence-band top, the first cell alone gave (0/−1) at 0.37 eV.", "At a charge of 0 the hole has a wide orbital made of the band's own states, so that hole's energy is counted from the valence-band top, and moves with it from r²SCAN to HSE06.", "At a charge of −1, it has 4 C at 1.58 Å, where C had 4 C at 1.54 Å. At a charge of 0, with one unpaired electron, it has 4 C at 1.57 to 1.60 Å, where C had 4 C at 1.54 Å.", "This form of C lies 0.11 eV per atom above the element's lowest. Its atoms come from and go to the crystal itself, so that is their chemical potential, in any competing compound too.", "The following capture's numbers are only for information, and aren't settled, since a carrier has a wide orbital, which so small a cell confines. At a charge of 0 the defect can capture an electron from the conduction-band bottom, which frees 5.03 eV. The atoms then move, by 0.2 amu^½ Å in mass-weighted distance, and give 0.07 eV to phonons, so the emission peaks at 4.95 eV. They relax too little within the cell for the phonons' energy to be told from noise, but by a classical estimate the band is 0.15 eV wide at half its height at 300 K. As it came, that energy is 157 meV, for a Huang–Rhys factor of 0.5, which is only for information. The two states' parabolas cross 82.4 eV up, which is the classical barrier to capture without light. Any error in HSE06's gap passes into these energies.", "With the Fermi level at the valence-band top, the formation energy is 2.15 eV at a charge of +1. By these runs that charge is never stable, and in a larger cell the defect may not keep it.", "With the Fermi level less than 3.02 eV below the conduction-band bottom its energy is below zero, so it would form until it had pushed the Fermi level back.", "The level (0/−1) is probably shallow, since nearly all of its depth is the correction for the cell's size. Only the nearest neighbours are listed, so longer bonds may be left out. HSE06 often makes so wide a gap too narrow, by a few tenths of an eV or, in the widest, by over 2 eV, so levels may lie further from one edge or both than is given, and one just inside the true gap may be missed. The edges' error also passes into the formation energies of charged states, and of those with a shallow or localised carrier.", "The remaining notes are on the crystal's structure and ground state.", "Another structure of this formula, a measured one (COD 1200018) in space group R-3m, whose strongest bonds, judged by their lengths, form layers, lies 113 meV per atom below the crystal."]}, "run_times": {"this_property": ["Our DFT code, r²SCAN single point (2 atoms, 9×9×9 k-mesh): 3 s on 4 vCPUs (AMD EPYC).", "Our DFT code, HSE06 single point with band energies (2 atoms, 432 k-points, bands at 2 k-points): 3 s on 16 vCPUs (Intel Xeon).", "Our DFT code, r²SCAN single point with band energies (2 atoms, 12×12×12 k-mesh, bands at 4 k-points): 2 s on 4 vCPUs (AMD EPYC).", "Our DFT code, r²SCAN DFPT Γ-point phonons, permittivity and Born charges with their ground state (2 atoms, 9×9×9 k-mesh, 9×9×9 k-mesh for the density and further k-points of its own for the field's response): 4 s on 4 vCPUs (AMD EPYC).", "pydefect, finite-size charge corrections, 10 runs: 2 to 4 s each on 4 vCPUs (AMD EPYC), summing to 26 s.", "Its runs, timed or not, include those on the perfect crystal, and any on an element, but not those behind its hull of competing phases."]}}